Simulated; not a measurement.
{"series": "Loss of a proton from Ru(II) with 1 × malonate, at a net charge of q", "what_changes": "the net charge q, by protons", "about": "These values are gathered from the members' own records, and the series may have further members that aren't given here. A pair of members is compared in the methods that have both. The methods disagree on it if two put it in opposite orders, each by more than any stated margin, and it's otherwise too close to tell if one is within that margin. Signs are counted likewise. A percentage is null where the mean size is within the margin. Agreement between methods doesn't show that they're right.", "quantities": [{"quantity": "pKa, with 12 outer waters", "methods_and_checks": ["Single points in def2-TZVPD and SMD water, with any CCSD(T) in a local approximation (DLPNO) and near its basis limit, on B3LYP-D4's structures and vibrations of the lowest forms that a learned potential proposed, at 25 °C. Any CCSD(T) has ωB97M-V's outer waters. All methods share their arrangements, which scatter by about 6 kJ/mol a solute, so small differences between members may be chance. Against 183 pKa values of complexes and oxoacids that were measured, or follow from measured constants, ωB97M-V's values with 12 outer waters were 1.6 powers of ten off on average (26% of their mean size), with a mean error of −0.3. The other methods' average misses were: PBE0-D3(BJ) 2.2, r²SCAN-D4 2.6, CCSD(T) 2.1 (on 81). Between like-charged cases that differ only in the ion or the ligand, the 1548 changes were off by 55% of their measured mean size, and 90% of the 1221 of a power of ten or more had the right sign. Within one oxidation state, the 563 changes were off by 80% of their measured mean size, and 85% of the 362 of a power of ten or more had the right sign. The check of ωB97M-V, whose marks were 2 powers of ten, 50% and 85%, was missed. "], "members": [{"member": "q = +1", "note": "[Ru(C₃H₃O₄)(H₂O)₄]⁺ ⇌ [Ru(C₃H₂O₄)(H₂O)₄] + H⁺.", "ωB97M-V": 1.0, "PBE0-D3(BJ)": 0.8, "r²SCAN-D4": 0.5, "CCSD(T)": 1.1}, {"member": "q = 0", "note": "[Ru(C₃H₂O₄)(H₂O)₄] + H₂O ⇌ [Ru(C₃H₂O₄)(OH)(H₂O)₄]⁻ + H⁺.", "ωB97M-V": 13.6, "PBE0-D3(BJ)": 12.0, "r²SCAN-D4": 11.3, "CCSD(T)": 15.2}], "agreement": {"margin": 0.5, "all methods": {"on_each_member's_sign": {"agree": 1, "disagree": 0, "too_close_to_tell": 1}, "on_each_pair's_order": {"agree": 1, "disagree": 0}}, "PBE0-D3(BJ) against ωB97M-V": {"on_each_member's_sign": {"agree": 2, "disagree": 0}, "on_each_pair's_order": {"agree": 1, "disagree": 0}, "mean_difference": -0.9, "mean_absolute_difference_as_percent_of_the_mean_size": 12.3, "mean_absolute_difference_in_changes_between_members_as_percent_of_their_mean_size": 11.1}, "r²SCAN-D4 against ωB97M-V": {"on_each_member's_sign": {"agree": 1, "disagree": 0, "too_close_to_tell": 1}, "on_each_pair's_order": {"agree": 1, "disagree": 0}, "mean_difference": -1.4, "mean_absolute_difference_as_percent_of_the_mean_size": 19.2, "mean_absolute_difference_in_changes_between_members_as_percent_of_their_mean_size": 14.3}, "CCSD(T) against ωB97M-V": {"on_each_member's_sign": {"agree": 2, "disagree": 0}, "on_each_pair's_order": {"agree": 1, "disagree": 0}, "mean_difference": 0.85, "mean_absolute_difference_as_percent_of_the_mean_size": 11.6, "mean_absolute_difference_in_changes_between_members_as_percent_of_their_mean_size": 11.9}}}, {"quantity": "pKa, with no outer waters", "methods_and_checks": ["Single points in def2-TZVPD and SMD water, with any CCSD(T) in a local approximation (DLPNO) and near its basis limit, on B3LYP-D4's structures and vibrations of the lowest forms that a learned potential proposed, at 25 °C. Each species' form was chosen by ωB97M-V, allowing for outer waters, and so needn't be its lowest without them, or in another method. Against 184 pKa values of complexes and oxoacids that were measured, or follow from measured constants, ωB97M-V's values with no outer waters were 3.7 powers of ten off on average (61% of their mean size), with a mean error of −1.6. The other methods' average misses were: PBE0-D3(BJ) 3.7, r²SCAN-D4 3.6, LC-ωPBE-D3(BJ) 3.8, CCSD(T) 4.3 (on 98). Between like-charged cases that differ only in the ion or the ligand, the 1583 changes were off by 91% of their measured mean size, and 87% of the 1256 of a power of ten or more had the right sign. Within one oxidation state, the 564 changes were off by 118% of their measured mean size, and 85% of the 363 of a power of ten or more had the right sign. The check of ωB97M-V, whose marks were 2 powers of ten, 50% and 85%, was missed. "], "members": [{"member": "q = +1", "note": "[Ru(C₃H₃O₄)(H₂O)₄]⁺ ⇌ [Ru(C₃H₂O₄)(H₂O)₄] + H⁺.", "ωB97M-V": -0.2, "PBE0-D3(BJ)": 2.4, "r²SCAN-D4": 1.5, "LC-ωPBE-D3(BJ)": 2.3, "CCSD(T)": 1.5}, {"member": "q = 0", "note": "[Ru(C₃H₂O₄)(H₂O)₄] + H₂O ⇌ [Ru(C₃H₂O₄)(OH)(H₂O)₄]⁻ + H⁺.", "ωB97M-V": 15.6, "PBE0-D3(BJ)": 17.6, "r²SCAN-D4": 15.2, "LC-ωPBE-D3(BJ)": 19.3, "CCSD(T)": 18.8}], "agreement": {"margin": 0.5, "all methods": {"on_each_member's_sign": {"agree": 1, "disagree": 0, "too_close_to_tell": 1}, "on_each_pair's_order": {"agree": 1, "disagree": 0}}, "PBE0-D3(BJ) against ωB97M-V": {"on_each_member's_sign": {"agree": 1, "disagree": 0, "too_close_to_tell": 1}, "on_each_pair's_order": {"agree": 1, "disagree": 0}, "mean_difference": 2.3, "mean_absolute_difference_as_percent_of_the_mean_size": 29.1, "mean_absolute_difference_in_changes_between_members_as_percent_of_their_mean_size": 3.8}, "r²SCAN-D4 against ωB97M-V": {"on_each_member's_sign": {"agree": 1, "disagree": 0, "too_close_to_tell": 1}, "on_each_pair's_order": {"agree": 1, "disagree": 0}, "mean_difference": 0.65, "mean_absolute_difference_as_percent_of_the_mean_size": 13.3, "mean_absolute_difference_in_changes_between_members_as_percent_of_their_mean_size": 13.3}, "LC-ωPBE-D3(BJ) against ωB97M-V": {"on_each_member's_sign": {"agree": 1, "disagree": 0, "too_close_to_tell": 1}, "on_each_pair's_order": {"agree": 1, "disagree": 0}, "mean_difference": 3.1, "mean_absolute_difference_as_percent_of_the_mean_size": 39.2, "mean_absolute_difference_in_changes_between_members_as_percent_of_their_mean_size": 7.6}, "CCSD(T) against ωB97M-V": {"on_each_member's_sign": {"agree": 1, "disagree": 0, "too_close_to_tell": 1}, "on_each_pair's_order": {"agree": 1, "disagree": 0}, "mean_difference": 2.45, "mean_absolute_difference_as_percent_of_the_mean_size": 31.0, "mean_absolute_difference_in_changes_between_members_as_percent_of_their_mean_size": 9.5}}}]}